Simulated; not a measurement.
{"formula": "BaCa2MgIn4", "space_group": "R-3m", "property": "relaxed structure and formation energy", "method": {"name": "r²SCAN", "program": "dft", "known_error": "On alloys and other crystals with few anions or none in our tests, it missed measured formation enthalpies by 0.05 eV per atom and volumes by 1.5% on average. Its competing phases and elements may have used any of our builds. Put on one zero, their energies agreed within 0.13 meV per atom in nine of ten, but about one magnetic run in fifty ended in another state."}, "notes": ["A learned potential took the relaxation's first steps, and DFT finished it. No distortion of lower symmetry was looked for, except any that an order of spins or orbitals brings, so the crystal may be unstable against one.", "The hull is built from a list of measured and predicted phases of these elements, in the same method. Most of those were relaxed by a learned potential and then loosely by DFT, which in a few left the potential's cell as it was.", "The states at the Fermi level are averaged over about 0.1 eV.", "A label such as In1 counts that element's sites, in the structure's order.", "The formation energy is relative to bcc Ba, fcc Ca, hcp Mg and tetragonal In.", "Our list of phases has no other structure of this formula, so none was compared."], "structure": {"cell": {"a": 5.269, "c": 31.369}, "sites": [["Ba", "3a", 0, 0, 0], ["Ca", "6c", 0, 0, 0.2258], ["Mg", "3b", 0, 0, 0.5], ["In", "6c", 0, 0, 0.1201], ["In", "6c", 0, 0, 0.4027]], "relaxed_in": "r²SCAN", "before_relaxation": {"source": "a calculated one from the Alexandria database", "space_group": "R-3m", "cell": {"a": 5.335, "c": 30.701}, "sites": [["Ba", "3a", 0, 0, 0], ["Ca", "6c", 0, 0, 0.231], ["Mg", "3b", 0, 0, 0.5], ["In", "6c", 0, 0, 0.1228], ["In", "6c", 0, 0, 0.4001]]}}, "values": {"formation_energy_eV_per_atom": -0.446, "energy_above_hull_meV_per_atom": 103, "cohesive_energy_eV_per_atom": 2.64, "band_gap_eV": 0.0, "states_at_fermi_level_per_eV_per_atom": 0.33, "unenhanced_sommerfeld_coefficient_mJ_per_K2_per_mol_of_atoms": 0.79, "density_g_per_cm3": 4.63, "volume_Å3_per_atom": 31.43, "magnetic_order": "none", "dimensions_of_bonding": 3, "is_polar": false, "nearest_neighbours_Å": {"Mg–In": 3.05, "Ca–In": 3.07, "Ba–In": 3.74}, "neighbours": {"Ba": "8 In (6 at 3.74 and 2 at 3.77 Å)", "Ca": "7 In (3 at 3.07, 3 at 3.27 and 1 at 3.32 Å) and 3 Mg at 3.56 Å", "Mg": "8 In (2 at 3.05 and 6 at 3.37 Å) and 6 Ca at 3.56 Å", "In1": "4 Ca (3 at 3.07 and 1 at 3.32 Å), 3 Mg at 3.37 Å, 3 In at 3.43 Å and 1 Ba at 3.77 Å", "In2": "1 Mg at 3.05 Å, 3 Ca at 3.27 Å, 3 In at 3.43 Å and 3 Ba at 3.74 Å"}, "lowest_mixture_of_other_formulas": [{"formula": "BaIn2", "space_group": "Imma", "share_of_atoms": 0.375, "formation_energy_eV_per_atom": -0.655, "structure_is_from": "the Materials Project"}, {"formula": "CaMgIn", "space_group": "P-62m", "share_of_atoms": 0.375, "formation_energy_eV_per_atom": -0.419, "structure_is_from": "OQMD"}, {"formula": "CaIn", "space_group": "I4/mmm", "share_of_atoms": 0.25, "formation_energy_eV_per_atom": -0.586, "structure_is_from": "the Materials Project"}], "energy_above_that_mixture_meV_per_atom": 103}, "notes_on_the_results": {"notes": ["No moments survive from a start with parallel spins."]}, "run_times": {"relaxation_and_ground_state": ["The learned potential PET-MAD, first guess at the structure, which DFT may not use (8 atoms): 19 s on 4 vCPUs (AMD EPYC).", "r²SCAN single point, 4 runs (8 atoms): from 10 s (196 k-points, light settings) to 28 s (432 k-points) on 4 vCPUs (Intel Xeon), summing to 70 s.", "r²SCAN relaxation (8 atoms, 196 k-points, 5 steps): 6 s on 16 vCPUs (AMD EPYC).", "r²SCAN single point with band energies (8 atoms, 242 k-points, bands at 111 k-points): 8 s on 16 vCPUs (Intel Xeon).", "Together these used 9.7 vCPU-minutes."]}}